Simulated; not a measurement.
{"formula": "La2Nb3O8S2", "space_group": "Pnnm", "property": "band gap", "method": {"name": "HSE06, without phonons or spin–orbit coupling, but for the values that name the coupling", "program": "dft", "known_error": "In our tests on 150 semiconductors to which it gave 1 to 4 eV, HSE06 missed the measured gap by 0.3 eV on average, and was up to about 1 eV too narrow in ionic ones."}, "notes": ["Coordinates of k are in the reciprocal axes of the conventional cell."], "structure": {"cell": {"a": 9.879, "b": 11.881, "c": 7.648}, "sites": [["La", "4g", 0.2046, 0.3385, 0], ["La", "4g", 0.2707, 0.8484, 0], ["Nb", "4e", 0, 0, 0.288], ["Nb", "8h", 0.1364, 0.5841, 0.2502], ["O", "4g", 0.1334, 0.5531, 0], ["O", "4g", 0.3496, 0.0498, 0], ["O", "8h", 0.0543, 0.3959, 0.2562], ["O", "8h", 0.1972, 0.9749, 0.2653], ["O", "8h", 0.2133, 0.7236, 0.2498], ["S", "4g", 0.0201, 0.1345, 0], ["S", "4g", 0.4816, 0.6544, 0]], "relaxed_in": "r²SCAN", "starting_structure": "a calculated one from the Materials Project"}, "values": {"band_gap_eV": 1.53, "gap_type": "direct", "valence_top_at": "Γ", "conduction_bottom_at": "Γ", "least_direct_gap_eV": 1.53, "band_gap_with_spin_orbit_eV": 1.53}, "ground_state": {"method": "r²SCAN", "program": "dft", "energy_above_hull_meV_per_atom": 0, "band_gap_eV": 0.8, "magnetic_order": "none"}, "notes_on_the_results": {"notes": ["The valence bands are as high at a point near k = (0, 0.3, 0), to within 0.01 eV.", "Spin–orbit coupling doesn't change the gap in r²SCAN on this structure, and so is taken not to change HSE06's."]}, "run_times": {"this_property": ["HSE06 single point with band energies (60 atoms, 12 k-points, bands at 7 k-points): 66 s on 32 vCPUs (Intel Xeon).", "r²SCAN+SOC single point with band energies (60 atoms, 24 k-points, with a search for the band edges over many further k-points): 2.1 min on 16 vCPUs (AMD EPYC).", "Together these used 69 vCPU-minutes.", "Of these, the runs added for a study of the band edges with spin–orbit coupling (methods run: r²SCAN+SOC) used 34 vCPU-minutes.", "A calculation may also rest on runs that weren't added for it."]}}